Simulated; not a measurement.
{"formula": "Fr4Br3Cl", "space_group": "Pm-3m", "property": "electric field gradients and quadrupole couplings", "method": {"name": "r²SCAN+rVV10", "program": "dft", "known_error": "In our tests on 74 crystals, 83 quadrupole couplings of various elements lay typically 10% from the measured ones, and within 25% four times in five, though small ones can be far off."}, "notes": ["The gradients are for atoms at rest. Vzz is the tensor's principal value of largest size. A coupling is the size of eQVzz/h, for the isotope's tabulated quadrupole moment Q (Stone, IAEA, INDC(NDS)-0833, 2021). A site's number counts its element's sites in the structure's order.", "The values leave out spin–orbit coupling.", "The remaining notes are on the crystal's structure and ground state.", "Nearly all the compounds of Fr from which the hull is built are copies of like elements' compounds, so a missing competing phase is likelier than usual.", "The gap of a halide in r²SCAN+rVV10 is typically 25 to 35% too narrow, by our tests.", "With spin–orbit coupling a gap in r²SCAN+rVV10 is usually too narrow, so it needn't be nearer the real one than the gap without."], "structure": {"cell": {"a": 7.303}, "sites": [["Fr", "1a", 0, 0, 0], ["Fr", "3c", 0, 0.5, 0.5], ["Br", "3d", 0.5, 0, 0], ["Cl", "1b", 0.5, 0.5, 0.5]], "relaxed_in": "r²SCAN+rVV10", "starting_structure": "a guess, made by putting other elements into another crystal's structure, with its cell estimated from like compounds, by learned potentials and a fit to DFT's volumes"}, "values": {"sites": {"Fr1": {"Vzz_1e21_V_per_m2": 0.0}, "Fr2": {"Vzz_1e21_V_per_m2": 2.29, "asymmetry": 0.0}, "Br": {"Vzz_1e21_V_per_m2": 0.018, "asymmetry": 0.0, "Vzz_axis": "along ⟨100⟩ (towards a neighbouring Fr)", "isotope": "79Br", "quadrupole_coupling_size_MHz": 0.132, "highest_NQR_line_MHz": 0.066}, "Cl": {"Vzz_1e21_V_per_m2": 0.0}}}, "ground_state": {"method": "r²SCAN+rVV10", "program": "dft", "energy_above_hull_meV_per_atom": 59, "magnetic_order": "none"}, "notes_on_the_results": {"notes": ["Among the atoms of Br, Vzz lies along 3 different directions.", "By Löwdin's projections, Br's p orbital along the axis of Vzz holds 1.93 electrons, and the two across it 1.93 each on average. These counts move charge from anions to cations, so they compare only between sites with like neighbours, and to about 0.03 electron. In our tests an imbalance of under 0.2 electron followed the gradient poorly.", "We haven't compared a gradient at Fr2 with measurement, so the known error doesn't cover it."]}, "run_times": {"this_property": ["r²SCAN+rVV10 single point with electric field gradients (8 atoms, 5×5×5 k-mesh): 19 s on 4 vCPUs (Intel Xeon).", "r²SCAN+rVV10 single point (8 atoms, 5×5×5 k-mesh): 26 s on 4 vCPUs (Intel Xeon).", "Together these used 3.0 vCPU-minutes."]}}